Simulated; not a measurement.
{"formula": "KSnVTe4", "space_group": "Pm", "property": "band gap", "method": {"name": "HSE06, without phonons or spin–orbit coupling", "program": "dft", "known_error": "In our tests HSE06 left no gap in two magnets that are measured to have one of about 1 eV or more."}, "notes": ["The calculation keeps the crystal's symmetry, so it could miss a gap that needs orbitals or charges to order, or atoms to pair.", "The remaining notes are on the crystal's structure and ground state.", "A non-collinear magnetic order, of which none was calculated, may be lower.", "r²SCAN+rVV10 can choose the wrong magnetic order, or give one to a crystal that really has none."], "caution": "Some of these results are doubtful; see the notes after them.", "values": {"band_gap_eV": 0.0}, "structure": {"cell": {"a": 7.236, "b": 3.946, "c": 8.849, "beta": 107.95}, "sites": [["K", "1a", 0, 0, 0], ["Sn", "1b", 0.3326, 0.5, 0.4913], ["V", "1a", 0.8366, 0, 0.4915], ["Te", "1a", 0.2161, 0, 0.6908], ["Te", "1a", 0.4568, 0, 0.2943], ["Te", "1b", 0.7452, 0.5, 0.6789], ["Te", "1b", 0.9212, 0.5, 0.301]], "relaxed_in": "r²SCAN+rVV10", "starting_structure": "a calculated one, made by putting other elements into a structure from the Materials Project or the Crystallography Open Database and relaxing it with the learned potential PET-OMat"}, "ground_state": {"method": "r²SCAN+rVV10", "program": "dft", "energy_above_hull_meV_per_atom": 80, "band_gap_eV": 0.13, "band_gap_with_spin_orbit_eV": 0.17, "magnetic_order": "antiferromagnetic"}, "notes_on_the_results": {"notes": ["HSE06 closes the semilocal gap, though in our runs on magnetic salts it nearly always widened so narrow a gap, so its electrons may have settled in another state.", "The bands touch, cross or nearly do, so any gap is under 0.05 eV.", "The band edges aren't followed once the gap has closed, so how far the bands overlap or have crossed is unknown.", "The remaining notes are on the crystal's structure and ground state.", "Calculated moments can open a gap as narrow as this crystal's in one that is really a metal, as r²SCAN's do in TaSe₂, though a real gap may also be wider."]}, "run_times": {"this_property": ["HSE06 single point with band energies, 2 runs (14 atoms, 18 k-points, bands at 8 k-points, spin-polarised): 2.2 to 5.3 min each on 16 vCPUs (Intel Xeon).", "PBEsol+U single point, 2 runs (14 atoms, 9 k-points, spin-polarised): 14 to 28 s each on 4 vCPUs (Intel Xeon).", "PBEsol+U search for the lowest filling of the orbitals (14 atoms, 9 k-points, spin-polarised, light settings): 4.3 min on 4 vCPUs (Intel Xeon).", "Together these used 2.3 vCPU-hours."]}}